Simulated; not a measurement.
{"formula": "Hf2CoZn", "space_group": "P4/mmm", "property": "magnetic ground state among collinear orders", "method": {"name": "r²SCAN", "program": "dft", "known_error": "On metals of V to Ni other than oxides and halides in our tests, it told rightly whether a magnet has a net moment or is an antiferromagnet in 82 of 96, made strong magnets' net moments 14% too large on average, and gave moments to 13 of 22 that have no magnetic order. Its competing phases and elements may have used any of our builds. Put on one zero, their energies agreed within 0.13 meV per atom in nine of ten, but about one magnetic run in fifty ended in another state."}, "notes": ["The moments are spins alone, and a site's is that within a sphere whose radius is about 0.4 of its atom's shortest bond.", "The values with spin–orbit coupling rest on a further run, with no atom moved and the spins started along c. All the others leave it out.", "r²SCAN puts the magnetic metals Cr, Fe and Co too low in energy beside many of their compounds, so one that has been made can seem unstable, most of all where that element is among its competing phases.", "Plain r²SCAN's moments in the antiferromagnetic metals that we tested were about right where the measured ones are large, but 1 to 2 μB too high where those are about 2 μB or less. Plain r²SCAN also gives moments, small or large, to many metals that have no magnetic order."], "caution": "Some of these results are doubtful; see the notes after them.", "structure": {"cell": {"a": 3.21, "c": 6.54}, "sites": [["Hf", "2g", 0, 0, 0.2391], ["Co", "1c", 0.5, 0.5, 0], ["Zn", "1d", 0.5, 0.5, 0.5]], "relaxed_in": "r²SCAN", "starting_structure": "a calculated one from the Alexandria database"}, "values": {"magnetic_order": "antiferromagnetic", "kind_of_order_is_decided_in_this_method": true, "net_moment_μB_per_formula_unit": 0.0, "site_moments_μB": {"Co": [1.55, -1.55]}, "with_spin_orbit": {"sizes_of_spin_moments_μB": {"Co": 1.55}}, "without_it_on_the_same_k_points": {"sizes_of_spin_moments_μB": {"Co": 1.55}}, "list_of_orders": [{"order": "the ground state's order (spins opposed in none of the Co–Co pairs at 3.21 Å, none at 4.54 Å and all at 6.54 Å)", "energy_meV_per_magnetic_atom": -10.3}, {"order": "parallel spins", "energy_meV_per_magnetic_atom": 0}, {"order": "spins opposed in half of the Co–Co pairs at 3.21 Å, all at 4.54 Å and all at 6.54 Å", "energy_meV_per_magnetic_atom": 0.0}, {"order": "spins opposed in all of the Co–Co pairs at 3.21 Å, none at 4.54 Å and all at 6.54 Å", "energy_meV_per_magnetic_atom": 8.3}]}, "ground_state": {"method": "r²SCAN", "program": "dft", "energy_above_hull_meV_per_atom": 29}, "notes_on_the_results": {"notes": ["By their coarse meshes of k-points, the list's energies can be several meV off.", "Spins are parallel out to 6.42 Å, and opposed in all of the Co–Co pairs at 6.54 Å and in none at 7.18 Å. The spins form alternating (001) layers, 6.5 Å apart.", "This is the lowest state found from eight collinear starts. The list's distances and energies, per Co, are from rougher runs with fewer k-points, on the structure relaxed from parallel spins. With the full k-points, and relaxed only where that promised a gain, this state lies 7.2 meV per Co below parallel spins. Relaxing this order promised next to no gain, so its structure is the one to which the parallel start relaxed. The list leaves out further states, from +11.7 up."]}}